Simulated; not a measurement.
{"formula": "K2Tl2IrO6", "space_group": "C2/m", "property": "magnetic moments under pressure", "method": {"name": "r²SCAN, from cells of slightly less and more volume with the shape and atoms relaxed, at 0 K", "program": "dft", "known_error": "In our tests of r²SCAN on three strongly magnetic metals, the net moment's fall with pressure was within 12% of the measured one in two of them, but three times too small in YFe₂, and in 29 crystals whose d ln m/d ln V was 1 or more, another meta-GGA found no magnetic order in half, and typically differed by a factor of two in the rest."}, "notes": ["The values leave out spin–orbit coupling.", "The remaining notes are on the crystal's structure and ground state.", "Without a U, r²SCAN can turn an insulating oxide or halide with moments into a metal.", "The magnetic orders were compared without spin–orbit coupling, which is strong on Ir, and can change which is lowest.", "r²SCAN can give a metal moments that are too large, or that the real one lacks, and can choose the wrong order."], "caution": "The crystal's structure or ground state is in some doubt; see the notes after the results.", "values": {"log_moment_slope_with_log_volume": 0.26, "hydrostatic_bulk_modulus_GPa": 60.0}, "structure": {"cell": {"a": 5.912, "b": 9.949, "c": 6.386, "beta": 108.29}, "sites": [["K", "4g", 0, 0.1721, 0], ["Tl", "4h", 0, 0.3363, 0.5], ["Ir", "2c", 0, 0, 0.5], ["O", "4i", 0.2209, 0, 0.3226], ["O", "8j", 0.2021, 0.1446, 0.6777]], "relaxed_in": "r²SCAN", "starting_structure": "a calculated one from the Alexandria database"}, "ground_state": {"method": "r²SCAN", "program": "dft", "energy_above_hull_meV_per_atom": 0, "magnetic_order": "ferromagnetic", "kind_of_order_is_decided_in_this_method": false}, "notes_on_the_results": {"notes": ["With 2% less and more volume (steps of 0.02 in ln V), and the shape and atoms relaxed, in the same magnetic order, the pressure changes by +1.27 and −1.13 GPa, which is a bulk modulus of 60.0 GPa. Each 1% of volume changes a by 0.20%, b by 0.21% and c by 0.48%, and the angles too.", "The integral of the spin density's size, which is 0.11 μB per atom, changes by −0.51% when squeezed and by +0.54% when stretched, so d ln m/d ln V is 0.26. The net moment doesn't change.", "The remaining notes are on the crystal's structure and ground state.", "The magnetic order is undecided, since the lowest states are too close to rank with confidence.", "The ground state's Fermi level lies about 0.4 eV below a gap of about 0.3 eV, with 1 hole between them for every 11 atoms."]}, "run_times": {"this_property": ["r²SCAN relaxation in a fixed cell, 7 runs (11 atoms, 567 k-points, spin-polarised): from 31 s (2 steps) to 86 s (4 steps) on 16 vCPUs (Intel Xeon), summing to 7.5 min."]}}